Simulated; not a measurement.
{"formula": "SrCrF4", "space_group": "I4/mcm", "property": "relaxed structure and formation energy", "method": {"name": "r²SCAN+U (U = 1 eV on Cr)", "program": "dft", "known_error": "On oxides and halides with a U in our tests, it missed measured formation enthalpies by 0.03 eV per atom and volumes by 1% on average. Its competing phases and elements may have used any of our builds. Put on one zero, their energies agreed within 0.13 meV per atom in nine of ten, but about one magnetic run in fifty ended in another state."}, "notes": ["A learned potential took the relaxation's first steps, and DFT finished it. No distortion of lower symmetry was looked for, except any that an order of spins or orbitals brings, so the crystal may be unstable against one.", "The hull is built from a list of measured and predicted phases of these elements, in the same method. Most of those were relaxed by a learned potential and then loosely by DFT, which in a few left the potential's cell as it was.", "The energies of the metals with a U, and of O₂, F₂ and Cl₂, each have a shift that is fitted to measured formation enthalpies.", "In our tests on fluorides of Cr and Co, the method favoured the metal's higher valence by about 0.2 eV per metal atom, which bears on the energy above the hull.", "The formation energy is relative to fcc Sr (ferromagnetic in r²SCAN, unlike the real metal; the moments lower that metal by about 8 meV per Sr atom), Cr's fitted energy and F₂'s fitted energy.", "In our tests on five chlorides and bromides, the gap in r²SCAN with a U was up to 1.5 eV too narrow. We have tested no fluoride, whose gap may be several eV too narrow.", "r²SCAN+U can choose the wrong magnetic order, or give one to a crystal that really has none.", "With a U, an order of the d orbitals can distort a crystal far more than it really does."], "caution": "Some of these results are doubtful; see the notes after them.", "values": {"formation_energy_eV_per_atom": -3.498, "energy_above_hull_meV_per_atom": 0, "band_gap_eV": 3.21, "gap_is_direct": false, "least_direct_gap_eV": 3.26, "density_g_per_cm3": 4.07, "volume_Å3_per_atom": 14.66, "magnetic_order": "ferromagnetic", "kind_of_order_is_decided_in_this_method": false, "net_moment_μB_per_formula_unit": 4.0, "dimensions_of_bonding": 3, "is_polar": false, "nearest_neighbours_Å": {"Cr–F": 1.97, "Sr–F": 2.49}, "neighbours": {"Sr": "8 F at 2.49 Å", "Cr": "4 F at 1.97 Å [CrF₄ square]", "F": "1 Cr at 1.97 Å and 2 Sr at 2.49 Å"}, "shortest_distances_of_other_pairs_Å": {"Sr–Cr": 3.93}, "lowest_mixture_of_other_formulas": [{"formula": "SrCrF5", "space_group": "P2_12_12_1", "share_of_atoms": 0.778, "formation_energy_eV_per_atom": -3.578, "structure_is_by_analogy": true}, {"formula": "SrF2", "space_group": "Fm-3m", "share_of_atoms": 0.167, "formation_energy_eV_per_atom": -4.254, "structure_is_from": "the Materials Project"}, {"formula": "Cr", "share_of_atoms": 0.056}], "energy_above_that_mixture_meV_per_atom": -6}, "measured": ["Measured at an unlisted temperature: a = 5.673 Å and c = 10.920 Å (Angewandte Chemie (German Edition) 83, 440, 1971; COD 1534091). The relaxed volume is 0.1% larger. In the measured cell, the relaxed fractional coordinates put every atom within 0.05 Å of its measured place.", "Measured on SrCrF4 (I-4c2): density 4.11 g/cm³ (direct density measurement).", "Measured on SrCrF4 (I-4c2): density 4.07 g/cm³ (X-ray density, X-ray diffraction).", "Measured: volume 14.64 Å³/atom (diffraction)."], "structure": {"cell": {"a": 5.688, "c": 10.878}, "sites": [["Sr", "4a", 0, 0, 0.25], ["Cr", "4d", 0, 0.5, 0.5], ["F", "16l", 0.176, 0.676, 0.126]], "relaxed_in": "r²SCAN+U (U = 1 eV on Cr)", "before_relaxation": {"source": "a calculated one from the Materials Project", "space_group": "I4/mcm", "cell": {"a": 5.718, "c": 11.207}, "sites": [["Sr", "4c", 0, 0, 0], ["Cr", "4b", 0, 0.5, 0.25], ["F", "16l", 0.1883, 0.6883, 0.128]]}}, "notes_on_the_results": {"notes": ["The crystal's relaxation moved far from the starting structure.", "Through its 8 F, Sr shares edges with 4 Sr, and corners with 8 Cr. Through its 4 F, Cr shares corners with 8 Sr.", "Learned potentials relaxed some other structures of this formula and put them higher, and DFT didn't calculate them, so one may still be lower. Of those with another symmetry than this one, the nearest is in space group Ibam, and is estimated to lie about 160 meV per atom higher.", "The relaxed crystal is itself among the listed phases, one from the Materials Project, and the Materials Project or the COD lists a sample in its space group.", "The lowest calculated mixture of competing phases rests on the fitted energy of Cr, with which that metal's compounds are usually off by 0.1 eV for each of its atoms, and seldom by over 0.3. Alloys and other metal-rich compounds of Cr are left out in r²SCAN+U, and one of them might lower the mixture.", "The magnetic order is undecided, since the lowest states are too close to rank with confidence.", "The gap depends on the order: in r²SCAN+U and on the same k-points, another state, with opposed spins and no net moment, has a gap that is 0.18 eV wider.", "Occupations of the d shells' natural orbitals, out of 1 for each spin, with U = 1 eV on Cr: Cr, majority 0.99 × 2, 0.98, 0.93, 0.19 and minority 0.14, 0.06, 0.04 × 3.", "The electrons with a U may settle in several states, and this is the lowest that a search found in this cell. The orbitals with a U have less symmetry than the starting structure, and the atoms were free to follow.", "The band gap runs from the top of the valence bands at the zone-boundary point k = (0.5, 0.5, 0) in the majority spin to the bottom of the conduction bands at Γ in the other. The least direct gap within one spin lies at the zone-boundary point k = (0.5, 0.5, 0). Here k is in the reciprocal axes of the conventional cell."]}, "run_times": {"relaxation_and_ground_state": ["r²SCAN+U single point (12 atoms, 75 k-points, spin-polarised): 13 s on 4 vCPUs (AMD EPYC).", "r²SCAN+U search for the lowest filling of the orbitals, 3 runs (12 atoms, 16 k-points, spin-polarised, light settings): 6 s to 2.4 min each on 4 vCPUs (AMD EPYC), summing to 2.8 min.", "r²SCAN+U single point, 16 runs (spin-polarised): from 8 s (12 atoms, 75 k-points) to 33 s (12 atoms, 256 k-points) on 4 vCPUs (AMD EPYC), summing to 4.8 min.", "r²SCAN+U single point, 5 runs (spin-polarised): from 10 s (24 atoms, 128 k-points) to 57 s (48 atoms, 64 k-points) on 16 vCPUs (AMD EPYC), summing to 2.0 min.", "r²SCAN+U relaxation, 3 runs (12 atoms, 75 k-points, spin-polarised): from 15 s (2 steps) to 39 s (12 steps) on 4 vCPUs (AMD EPYC), summing to 74 s.", "r²SCAN+U single point with band energies (12 atoms, 256 k-points, bands at 38 k-points, spin-polarised): 12 s on 16 vCPUs (AMD EPYC).", "r²SCAN+U single point with band energies (12 atoms, 256 k-points, bands at 12 k-points, spin-polarised): 28 s on 4 vCPUs (AMD EPYC).", "Together these used 74 vCPU-minutes."]}}